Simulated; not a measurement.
{"formula": "Yb(H2PO2)3", "space_group": "C2/m", "property": "effective masses", "method": {"name": "r²SCAN+rVV10 without spin–orbit coupling or phonons, as the bare bands' conductivity masses, averaged over each edge's carriers at 300 K", "program": "The DFT code and BoltzTraP2 26.3.1"}, "notes": ["The layers lie in the bc plane.", "A carrier's mass is the harmonic mean over directions.", "The distance to the next band is the least at one k-point, among the states within 0.1 eV of the edge.", "A density-of-states mass is that of one band with both spins which would hold as many carriers.", "Spin–orbit coupling on its heavy atoms can change the masses markedly.", "The moments are held in their order, which a real crystal may have lost at 300 K. Another order, even of nearly the same energy, can halve or double a heavy mass.", "Values are capped at 50 mₑ. A heavier mass is only rough, and the interpolation's noise can make it far too light.", "Coordinates of k are in the reciprocal axes of the conventional cell.", "The remaining notes are on the crystal's structure and ground state.", "r²SCAN binds trivalent Yb too weakly, by about 0.6 eV for each Yb atom beyond its usual error, and divalent YbCl₂ by 0.4, in our tests against measurement. It also puts Yb's filled 4f levels too high, which narrows the gap of a compound of divalent Yb or closes it.", "Beside the open 4f shell of trivalent Ce, Eu or Yb, the gap in r²SCAN+rVV10 usually opens at the 4f levels, and was 4 to 8 times too narrow in our tests on five oxides.", "With spin–orbit coupling a gap in r²SCAN+rVV10 is usually too narrow, so it needn't be nearer the real one than the gap without.", "r²SCAN+rVV10 can choose the wrong magnetic order, or give one to a crystal that really has none."], "caution": "Some of these results are doubtful; see the notes after them.", "values": {"electron_mass_mₑ": "over 50", "electron_masses_by_direction_mₑ": {"along a": "over 50", "along b": "over 50", "normal to the ab plane": "over 50"}, "electron_mass_within_layers_mₑ": "over 50", "electron_density_of_states_mass_mₑ": 18, "effective_density_of_conduction_states_at_300_K_per_cm3": 1.9e+21, "conduction_bottom_at": "zone-boundary point k = (0, 0, 0.5)", "distance_to_the_next_conduction_band_of_its_spin_eV": 0.13, "distance_to_the_conduction_bottom_of_the_other_spin_eV": 4.18, "hole_mass_mₑ": "over 50", "hole_masses_by_direction_mₑ": {"at 13° from a": "over 50", "across that direction": "over 50"}, "hole_mass_within_layers_mₑ": "over 50", "hole_density_of_states_mass_mₑ": 14, "effective_density_of_valence_states_at_300_K_per_cm3": 1.3e+21, "valence_top_at": "zone-boundary point k = (1, 0, 0)", "distance_to_the_next_valence_band_of_its_spin_eV": 0.01, "distance_to_the_valence_top_of_the_other_spin_eV": 0.34}, "structure": {"cell": {"a": 13.628, "b": 5.692, "c": 11.807, "beta": 121.99}, "sites": [["Yb", "2a", 0, 0, 0], ["Yb", "2c", 0, 0, 0.5], ["H", "4i", 0.2021, 0, 0.3856], ["H", "4i", 0.2839, 0, 0.2639], ["H", "4i", 0.3297, 0, 0.648], ["H", "4i", 0.4771, 0, 0.2222], ["H", "8j", 0.237, 0.1954, 0.8724], ["P", "4i", 0.1672, 0, 0.8545], ["P", "4i", 0.3098, 0, 0.3963], ["P", "4i", 0.4212, 0, 0.7821], ["O", "4i", 0.0622, 0, 0.7139], ["O", "4i", 0.1434, 0, 0.9662], ["O", "8j", 0.0847, 0.2745, 0.154], ["O", "8j", 0.1281, 0.2735, 0.5369]], "relaxed_in": "r²SCAN+rVV10", "starting_structure": "a measured one from the Crystallography Open Database"}, "ground_state": {"method": "r²SCAN+rVV10", "program": "dft", "energy_above_hull_meV_per_atom": 62, "magnetic_order": "ferromagnetic", "kind_of_order_is_decided_in_this_method": false}, "notes_on_the_results": {"notes": ["Electrons, whose edge lies at the zone-boundary point k = (0, 0, 0.5): 300 mₑ along a, 1400 along b and 20000 normal to the ab plane, with a harmonic mean of 730. Within the layers the mass runs from 1000 mₑ along c to 1400 along b, with a harmonic mean of 1200. Their density-of-states mass, that of one band with both spins which would hold as many carriers as all their valleys do, is 18.1 mₑ. At the edge's own wavevector, the next band of its spin lies 0.14 eV higher. Among the states within 0.1 eV of the edge, that vertical distance falls to about 0.13 eV. The other spin's edge lies about 4.18 eV higher.", "Holes, whose edge lies at the zone-boundary point k = (1, 0, 0): 150 mₑ at 13° from a and 110 across that direction, with a harmonic mean of 120. Within the layers the mass runs from 110 mₑ along b to 120 along c, with a harmonic mean of 120. Their density-of-states mass, that of one band with both spins which would hold as many carriers as all their valleys do, is 13.9 mₑ. At the edge's own wavevector, the next band of its spin lies 0.05 eV lower. Among the states within 0.1 eV of the edge, that vertical distance falls to about 0.01 eV. The other spin's edge lies about 0.34 eV lower.", "HSE06 puts the conduction bottom at zone-boundary point k = (1, 0, 0), so the electrons' masses may differ from these.", "The gap of these bands, 1.00 eV, is well under HSE06's, 4.82, so their edges may be other states than the real ones, or have other shapes.", "The remaining notes are on the crystal's structure and ground state.", "Its volume ends 5% smaller than in the measured structure from which it began. The calculation leaves out thermal and zero-point expansion.", "The magnetic order is undecided, since the lowest states are too close to rank with confidence."], "on_the_method": {"known_error": "We have no test on magnets or on bands as narrow as its electrons' and holes', whose masses depend strongly on the functional, and whose real carriers often hop as small polarons."}}, "run_times": {"this_property": ["r²SCAN+rVV10 single point with band energies, 5 runs (32 atoms, 192 k-points, spin-polarised): from 1.9 min (bands at 46 k-points) to 3.7 min (bands at 320 k-points) on 16 vCPUs (AMD EPYC), summing to 13 min.", "BoltzTraP2, band interpolation and Boltzmann transport (32 atoms, 10 bands, 66 irreducible k-points): 5 s on 4 vCPUs (Intel Xeon).", "Together these used 3.4 vCPU-hours."]}}